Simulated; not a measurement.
{"material": "amorphous Si₇₃B₂₇ oxide", "family": "silicate glasses and oxynitrides", "design": {"base": "Si", "second": "B", "second_percent": 27, "third": null, "third_percent": 0, "fourth": null, "fourth_percent": 0, "nitrogen": 0}, "nominal_atomic_percent": {"B": 9.42, "O": 65.1, "Si": 25.48}, "method": "One cell of this glass, which learned potentials quenched from the melt and DFT then relaxed. One cell's values scatter about the glass's. Springs kept the hot anions from pairing. So fast a quench leaves more disorder than a real glass has, and the composition may really crystallise or unmix. VASP then calculated the cells in r²SCAN+rVV10 at one k-point, without spin. A cell counts as relaxed if no force is over 0.15 eV/Å. A learned potential proposes how the ions follow a strain or a field, and directions in which it slides are pinned. That can leave one cell's modulus a fifth too high. The moduli are Voigt's averages, an upper bound. Neighbours are counted within 1.32 times the cation's usual distance to its three nearest anions, and their means are over the cations. The mean bond length averages each kind of bond's median. The formation energy is from the elements' crystals and molecules, whose runs had their own cutoff and k-meshes, with no correction. The electrons' responses are plain r²SCAN's. The spectrum is of independent electrons on a finer mesh, with the empty bands raised by HSE06's shift. Tauc's line is fitted where α is 30,000 to 200,000 per cm, and no gap is given where it ends well below the cells' lowest transitions. The index is at 633 nm, from ε∞ in a finite field, with that spectrum's dispersion.", "check_against_measurements": {"summary": "Against measurements on dense films and bulk glasses of oxides and oxynitrides, this method's mean error, and its root-mean-square error in a change, were: density 1% low and 5% (45 cases); Young's modulus 18% low and 21% (29 cases); index 1% high and 3% (34 cases); dielectric constant κ 3% low and 37% (76 cases); Tauc gap 13% low and 23% (31 cases, and 1 with no value). Over amorphous materials of all sorts, they were 1% high and 2% for 50 bond lengths, and 1% high and 13% for 53 coordination numbers. No formation energy or thermal conductivity was compared.", "properties": {"density": {"bar": "met", "least_change_taken_as_resolved": "12%"}, "Young's modulus": {"bar": "missed, with an error in a change of 21% (23% among films), against a bar of 11% and 64% for predicting no change", "least_change_taken_as_resolved": "26%"}, "refractive index": {"bar": "missed, with an error in a change of 4.1% among films, against a bar of 3.5% and 19% for predicting no change", "least_change_taken_as_resolved": "7%"}, "dielectric constant κ": {"bar": "missed, with an error in a change of 37% (45% among films), against a bar of 15% and 90% for predicting no change", "least_change_taken_as_resolved": "45%"}, "Tauc gap": {"bar": "missed, with an error in a change of 23%, against a bar of 9% and 39% for predicting no change", "least_change_taken_as_resolved": "26%"}, "mean bond length": {"bar": "missed, with an error in a change of 2.7% among films, against a bar of 2% and 22% for predicting no change", "least_change_taken_as_resolved": "4%"}, "mean coordination number": {"bar": "missed, with an error in a change of 13% (15% among films), against a bar of 10% and 69% for predicting no change", "least_change_taken_as_resolved": "17%"}}}, "atoms_in_the_cell": {"B": 10, "O": 67, "Si": 26}, "density_g_per_cm3": 2.079, "youngs_modulus_gpa": 44.703, "mean_coordination": 3.722, "mean_bond_length_angstrom": 1.563, "formation_energy_ev_per_atom": -2.865, "bulk_modulus_gpa": 35.681, "shear_modulus_gpa": 17.311, "failures": [], "structure_from_the_learned_potential": {"cubic_cell_side_angstrom": 11.498, "positions_angstrom": {"B": [[7.084, 5.828, 4.457], [0.911, 9.475, 2.237], [1.586, 9.314, 6.709], [9.011, 1.624, 9.47], [3.165, 5.049, 10.154], [7.477, 8.955, 1.047], [2.441, 3.741, 0.567], [6.313, 9.173, 4.885], [2.181, 0.736, 10.465], [6.137, 2.581, 1.835]], "O": [[0.566, 2.762, 9.066], [3.877, 8.222, 11.378], [6.031, 6.498, 0.215], [2.813, 3.058, 1.685], [0.381, 10.303, 1.29], [0.914, 0.251, 10.693], [7.744, 6.792, 9.751], [9.76, 9.891, 8.069], [6.046, 5.921, 3.589], [1.323, 3.402, 4.401], [8.721, 1.057, 1.232], [2.262, 10.154, 7.54], [9.918, 11.436, 5.945], [9.364, 11.251, 3.41], [8.037, 1.522, 4.887], [5.094, 1.883, 1.299], [9.46, 7.045, 5.802], [8.191, 10.036, 1.405], [1.476, 9.206, 10.664], [3.117, 0.596, 2.62], [4.245, 5.608, 9.539], [1.751, 5.613, 5.847], [6.105, 8.959, 1.076], [8.59, 5.391, 0.204], [7.785, 9.39, 9.719], [3.012, 1.059, 11.494], [10.295, 6.974, 3.338], [9.839, 3.434, 1.023], [1.941, 4.958, 9.525], [5.411, 1.146, 5.116], [6.929, 6.358, 5.727], [6.838, 0.199, 2.99], [4.395, 0.078, 7.32], [8.199, 7.867, 0.668], [10.834, 4.968, 4.957], [10.809, 4.733, 10.339], [2.154, 8.214, 6.149], [8.319, 5.384, 4.064], [9.663, 2.094, 8.352], [3.63, 6.695, 4.525], [1.396, 0.805, 4.679], [0.031, 0.311, 7.977], [6.278, 2.719, 3.204], [1.599, 10.006, 3.297], [3.49, 10.828, 4.901], [3.339, 4.568, 11.433], [3.787, 10.164, 9.626], [5.55, 7.857, 8.85], [4.353, 7.21, 2.122], [2.913, 7.775, 9.026], [10.566, 1.912, 4.283], [7.107, 3.076, 1.013], [1.147, 5.776, 3.234], [2.639, 0.851, 9.164], [5.427, 8.531, 4.087], [0.283, 9.61, 6.42], [5.932, 10.184, 5.704], [10.378, 9.987, 10.602], [0.793, 8.12, 2.084], [4.001, 6.523, 7.057], [11.096, 5.886, 1.116], [7.619, 8.747, 4.952], [1.223, 3.463, 0.02], [7.743, 8.138, 7.49], [8.627, 2.488, 10.445], [0.216, 2.432, 6.533], [8.731, 0.3, 9.636]], "Si": [[2.99, 8.871, 10.207], [0.931, 4.952, 4.617], [0.727, 4.005, 10.062], [0.37, 10.295, 11.168], [0.099, 6.711, 2.414], [7.615, 6.593, 11.348], [8.561, 2.519, 0.572], [7.163, 8.07, 8.963], [9.731, 6.058, 4.543], [9.47, 0.782, 4.654], [5.093, 7.705, 0.79], [2.865, 6.786, 5.931], [8.26, 11.382, 2.239], [10.764, 10.681, 7.086], [3.276, 11.082, 8.377], [3.507, 1.614, 1.437], [0.513, 2.129, 4.97], [7.968, 7.587, 6.035], [4.769, 11.306, 5.766], [9.17, 10.253, 9.531], [2.376, 11.327, 3.838], [4.885, 7.073, 3.624], [6.627, 1.407, 4.089], [4.228, 6.926, 8.596], [10.115, 4.878, 0.316], [11.238, 1.911, 7.977]]}}, "structure_relaxed_by_dft": {"cubic_cell_side_angstrom": 11.512, "positions_angstrom": {"B": [[7.089, 5.849, 4.445], [0.909, 9.48, 2.243], [1.601, 9.325, 6.719], [9.028, 1.62, 9.481], [3.166, 5.056, 10.177], [7.486, 8.97, 1.041], [2.441, 3.736, 0.574], [6.322, 9.191, 4.891], [2.179, 0.745, 10.489], [6.156, 2.583, 1.836]], "O": [[0.565, 2.752, 9.084], [3.882, 8.235, 11.38], [6.035, 6.515, 0.216], [2.805, 3.053, 1.697], [0.371, 10.308, 1.297], [0.91, 0.265, 10.726], [7.742, 6.805, 9.762], [9.772, 9.897, 8.08], [6.054, 5.946, 3.571], [1.32, 3.405, 4.414], [8.728, 1.069, 1.249], [2.273, 10.166, 7.554], [9.946, 11.443, 5.953], [9.382, 11.253, 3.412], [8.05, 1.489, 4.909], [5.094, 1.888, 1.333], [9.466, 7.054, 5.805], [8.202, 10.058, 1.386], [1.483, 9.241, 10.68], [3.116, 0.584, 2.621], [4.24, 5.633, 9.564], [1.756, 5.63, 5.843], [6.112, 8.975, 1.066], [8.603, 5.399, 0.196], [7.792, 9.399, 9.728], [3.021, 1.066, 11.511], [10.31, 6.975, 3.341], [9.851, 3.443, 1.033], [1.942, 4.954, 9.543], [5.417, 1.137, 5.107], [6.929, 6.394, 5.711], [6.856, 0.179, 3.002], [4.391, 0.093, 7.327], [8.206, 7.875, 0.666], [10.848, 4.977, 4.967], [10.821, 4.732, 10.353], [2.179, 8.234, 6.152], [8.329, 5.391, 4.067], [9.682, 2.087, 8.358], [3.653, 6.717, 4.536], [1.39, 0.8, 4.677], [0.035, 0.297, 7.998], [6.34, 2.707, 3.204], [1.598, 10.014, 3.303], [3.487, 10.847, 4.912], [3.34, 4.57, 11.456], [3.795, 10.181, 9.635], [5.549, 7.874, 8.856], [4.348, 7.24, 2.119], [2.909, 7.795, 9.037], [10.575, 1.91, 4.29], [7.109, 3.075, 0.99], [1.144, 5.777, 3.234], [2.631, 0.85, 9.18], [5.452, 8.552, 4.072], [0.292, 9.616, 6.436], [5.918, 10.186, 5.726], [10.389, 10.008, 10.615], [0.79, 8.125, 2.083], [3.997, 6.529, 7.074], [11.11, 5.894, 1.111], [7.638, 8.785, 4.966], [1.224, 3.457, 0.019], [7.745, 8.141, 7.498], [8.662, 2.485, 10.464], [0.224, 2.412, 6.543], [8.737, 0.296, 9.643]], "Si": [[2.992, 8.893, 10.217], [0.932, 4.958, 4.621], [0.724, 4.001, 10.074], [0.365, 10.319, 11.188], [0.099, 6.717, 2.412], [7.622, 6.598, 11.361], [8.575, 2.526, 0.574], [7.164, 8.082, 8.97], [9.74, 6.064, 4.549], [9.49, 0.768, 4.661], [5.094, 7.723, 0.786], [2.876, 6.801, 5.934], [8.277, 11.39, 2.239], [10.782, 10.683, 7.1], [3.278, 11.103, 8.39], [3.508, 1.613, 1.446], [0.513, 2.125, 4.974], [7.978, 7.61, 6.036], [4.768, 11.323, 5.775], [9.177, 10.265, 9.542], [2.375, 11.335, 3.84], [4.892, 7.1, 3.617], [6.647, 1.392, 4.095], [4.224, 6.942, 8.61], [10.127, 4.884, 0.316], [11.258, 1.899, 7.99]]}}, "run_times": ["melt and quench on the learned potential PET-MAD-S 1.6 (with VASP's single points, to correct its pressure) (103 atoms): 7,369 s on 4 vCPUs (AMD EPYC).", "r²SCAN+rVV10 relaxation in VASP, 6 runs (98 to 103 atoms): 267 to 592 s each on 16 vCPUs (AMD EPYC, Intel Xeon).", "r²SCAN response to a field in VASP, 4 runs (98 to 103 atoms): 655 to 1,531 s each on 16 vCPUs (AMD EPYC, Intel Xeon).", "r²SCAN response to a field in VASP (again, by damped steps, as the Born charges had missed their sum rule), 3 runs (98 to 103 atoms): 1,503 to 2,003 s each on 16 vCPUs (AMD EPYC, Intel Xeon).", "r²SCAN+rVV10 force constants in VASP, 4 runs (98 to 103 atoms): 392 to 739 s each on 16 vCPUs (AMD EPYC, Intel Xeon).", "r²SCAN+rVV10 elastic constants in VASP, 6 runs (98 to 103 atoms): 740 to 1,042 s each on 16 vCPUs (AMD EPYC, Intel Xeon).", "HSE06 levels in VASP, 4 runs (98 to 103 atoms): 130 to 225 s each on 16 vCPUs (AMD EPYC).", "r²SCAN optical spectrum in VASP, 4 runs (98 to 103 atoms): 430 to 717 s each on 16 vCPUs (AMD EPYC, Intel Xeon).", "melt and quench on the learned potential PET-MAD-S 1.6, 5 runs (98 to 103 atoms): 2,999 to 7,600 s each on 4 vCPUs (AMD EPYC, Intel Xeon)."]}